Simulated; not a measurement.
{"formula": "BaSrAuSb", "space_group": "F-43m", "property": "piezoelectric response", "method": {"name": "r²SCAN+rVV10, from the Berry phases and stresses of strained cells, the Born charges and the vibrations at Γ, at 0 K, with the response to a field in r²SCAN", "program": "dft", "known_error": "In our tests of r²SCAN on three crystals like wurtzite, d₃₃ was 2 to 20% from the measured one, and a soft crystal's coefficients, or those whose electrons' and atoms' parts largely cancel, can be much further off."}, "notes": ["The coefficients are the independent ones of one domain, in Voigt's notation, with x along a and y in the plane of a and b. e is for a held strain, and d for a free crystal. Both change sign in the inverted crystal.", "The values leave out spin–orbit coupling.", "The remaining notes are on the crystal's structure and ground state.", "Without spin–orbit coupling, a narrow gap in r²SCAN+rVV10 of a compound of Sb, Te, Hg or Tl can be too wide as well as too narrow."], "caution": "Some of these results are doubtful; see the notes after them.", "values": {"largest_longitudinal_e_C_per_m2": 0.1, "largest_longitudinal_d_pC_per_N": 3.1, "largest_shear_d_pC_per_N": 5.4, "size_of_hydrostatic_d_pC_per_N": 0.0, "largest_longitudinal_g_mV_m_per_N": 12.8, "largest_thickness_coupling_k2_percent": 0.1, "largest_shear_thickness_coupling_k2_percent": 0.2, "largest_clamped_film_e31f_C_per_m2": 0.12, "largest_harvesting_figure_GPa": 0.06, "e_C_per_m2": {"e14": 0.09}, "d_pC_per_N": {"d14": 5.4}, "elastic_constants_GPa": {"C11": 79.0, "C12": 19.9, "C44": 16.1}}, "structure": {"cell": {"a": 8.028}, "sites": [["Ba", "4a", 0, 0, 0], ["Sr", "4b", 0.5, 0.5, 0.5], ["Au", "4c", 0.25, 0.25, 0.25], ["Sb", "4d", 0.75, 0.75, 0.75]], "relaxed_in": "r²SCAN+rVV10", "starting_structure": "a calculated one from the Alexandria database"}, "ground_state": {"method": "r²SCAN+rVV10", "program": "dft", "energy_above_hull_meV_per_atom": 29, "magnetic_order": "none"}, "notes_on_the_results": {"notes": ["The longitudinal e is largest in size along [111], at +0.10 C/m². Of that, +0.09 comes from the electrons with the atoms held, and +0.01 from the atoms' shifts.", "A plate's most nearly longitudinal thickness vibration has a coupling k² of up to 0.1%, with the plate's normal along [111]. Along it, the static permittivity with the cell held is 27.4, and the stiffness against stretching is 61 GPa. A shear thickness vibration's k² is up to 0.2%, with the normal along [110]. Its motion is along (x, y, z) = (0.00, 0.00, 1.00), with an e of 0.09 C/m² in size and a stiffness at zero field of 16.1 GPa. The static permittivity along that normal is 27.4.", "In a film that its substrate holds in the plane, the transverse coefficient e₃₁,f, which is the charge on its faces for a stretch in the plane, is up to 0.12 C/m² in size, with the film's normal along (x, y, z) = (0.40, 0.40, 0.82). With that normal, e₃₁,f is −0.12 C/m² for a stretch along (x, y, z) = (0.71, −0.71, 0.00), against −0.04 for one across that. Of the −0.12, −0.11 comes from the electrons with the atoms held, and −0.01 from the atoms' shifts. The harvesting figure e₃₁,f²/ε is up to 0.06 GPa, with the normal along (x, y, z) = (0.40, 0.40, 0.82), where the film's relative permittivity is 27.4.", "In size, the largest longitudinal d is 3.1 pC/N, along [111]. The largest voltage coefficient g of a plate with electrodes on its faces, which is d over the free crystal's permittivity, both along its normal, is 12.8 mV m/N, along [111]. The largest shear coefficient of any cut is 5.4 pC/N in size, with the field along [001], and the shear in the plane normal to the field. The crystal isn't polar, so an equal pressure on all sides gives no polarisation.", "A run warned that its k-mesh is coarse for the Berry phase, since the states at two neighbouring points overlap by only 0.72. So e and the figures that follow from it may be off, by an amount that we haven't tested."]}, "run_times": {"this_property": ["r²SCAN+rVV10 finite-difference Γ-point phonons with their ground state (4 atoms, 6×6×6 k-mesh): 14 s on 16 vCPUs (AMD EPYC).", "r²SCAN DFPT permittivity and Born charges with their ground state (4 atoms, 6×6×6 k-mesh, 12×12×12 k-mesh for the density and further k-points of its own for the field's response): 2.0 min on 4 vCPUs (AMD EPYC).", "r²SCAN+rVV10 single point with Berry-phase polarisation, 3 runs (4 atoms, 6×6×6 k-mesh): 7 to 12 s each on 4 vCPUs (AMD EPYC), summing to 30 s.", "Together these used 14 vCPU-minutes."]}}